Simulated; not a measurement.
{"defect": "a dangling bond on Si, backed by three Si (a model of the Pb1 centre)", "passivant": "H", "place": "0.7 Å into the Si from interface 2, Si(001) under SiO₂", "stack": "SiO₂ on Si(001)", "series": ["one dangling bond's passivants (at H136, a dangling bond on Si, backed by three Si (a model of the Pb1 centre)) in a stack of SiO₂ on Si(001), by the passivant", "H on the dangling bonds in a stack of SiO₂ on Si(001)"], "model": "The clean cell has 258 atoms and is 12.2 × 12.2 Å in the plane. It repeats 18 Å of Si and 12 Å of amorphous SiO₂, with no vacuum. In the plane the Si has r²SCAN's lattice constant (a = 5.444 Å). The film is one small, fully bonded network of about 2.3 g/cm³, which stands in for the glass. The channel's atoms with one, two and three bonds to O number 2, 6 and 2 at interface 1, and 4, 5 and 2 at interface 2. The cell is one of 48 networks that were annealed by switching bonds under a model of springs, with six H atoms on chosen sorts of site. The learned potential PET-MAD relaxed the lowest, and r²SCAN chose among eight for a low energy, a clean gap, a small field in the channel and a usual density. The cell was aged until 47 anneals and pushes with PET-MAD proposed nothing that r²SCAN put 0.01 eV lower. r²SCAN then relaxed its atoms and its period. A real interface has many local structures, and this is only one.", "method": "Plane-wave PAW DFT in our DFT code, with waves that fade out about a cutoff of 510 eV and end at 561, the one k-point (¼, ¼, ¼) and 0.01 eV of Gaussian smearing. The meta-GGA r²SCAN and the screened hybrid HSE06 each relaxed all the atoms, at a fixed lattice. The learned potential PET-MAD, which knows no charge, relaxed 12 starts of the bare defect and 12 with the passivant, and proposed their forms. Rough neutral single points, and then the relaxed states' orbitals, suggested which charges could be stable with the Fermi level between about -1.6 and 2.7 eV on HSE06's scale below. No charge past ±4 was tried, nor past ±2 in a cell that differs from the clean one only by an O atom or an added H. r²SCAN relaxed the likeliest forms, and any that were built by rule, with the charge +1, 0 or −1 when bare and 0 with the passivant. In each charge that the passivated one held, it also relaxed any new form among the lowest two that another learned potential found from those forms and 32 or more distortions. HSE06 relaxed the lowest of them, and further starts. Each charge's lowest state was then solved again with a free spin and a search for lower electronic states. A charge counts only if it stays at the defect, and its periodic images are removed by this study's own solution of Komsa and Pasquarello's model for layered dielectrics. The single points are only of the charges that HSE06 holds. So small a cell can't show a shallow level. A layer's band edges are calculated apart, in the same functional on a k-mesh, and lined up by the potential at its inner atoms. They are the bulk material's, and lack a thin layer's confinement, though a monolayer's are those of the lone sheet. A crystal's have r²SCAN's shift from spin–orbit coupling, which nothing else has, and a glass's lie in the tails of its bands. No energy has vibrations or temperature.", "known_errors": "Against 10 measured activation energies of H₂'s reaction with dangling bonds and of the H's loss, with zero-point terms, HSE06 was 0.35 eV off on average (16% of their size). That missed our marks, but beat predicting no change between like cases. The others' mean misses were: HISS 0.36 eV (17%), r²SCAN 0.39 eV (18%). At the Si and Ge of a channel, its barriers counted from H₂ in the gas were on average 0.33 eV too low (21%), and its energies to free an H atom 0.48 eV too high (18%). Some of the measured barriers count from H₂ dissolved in the oxide, which could move that first error by 0.1 eV (6%) either way. Those are all in Si, SiGe, SiC or SiO₂, and no other material's, passivant's or step's energy was checked. r²SCAN's anharmonic X–H stretches were on average 2.6% from 12 measured ones, some of them on free surfaces. That failed our check, as it did no better between like cases than predicting no change. Against 10 measured levels of dangling bonds at Si and SiC under SiO₂, HSE06 was 0.58 eV off on average (28% of the gap). That failed our check, as it did no better between like cases than predicting no change. On Si its +1/0 levels were on average 0.31 eV too low (28%), and its 0/−1 levels 0.13 eV too high (12%). On SiC those of a C adatom over a second-layer C, which may not be the measured centre, were 2.01 eV too high (62%). Against 46 measured levels of main-group defects in bulk crystals, placed in the middle of such stacks' channels, HSE06 gave a value for 43, and was 0.13 eV off on average (7% of the gap). That missed our marks, but beat predicting no change between like cases. Against 24 measured levels of transition metals placed likewise, HSE06 was 0.18 eV off on average (13% of the gap). That passed our check. Against 9 measured levels in insulators, which are less surely assigned, HSE06 gave a value for 7, and was 0.54 eV off on average (8% of the insulator's calculated gap), mostly too low. That missed our marks, but beat predicting no change between like cases. Against 36 measured valence offsets at insulators, HSE06 was 0.73 eV off on average (36% of their size), mostly too low. That missed our marks, but beat predicting no change between like cases. HSE06's isotropic hyperfine couplings were a median of 22% from 9 measured ones. That missed our marks, but beat predicting no change between like cases. This stack's HSE06 barrier for holes from Si into amorphous SiO₂, as a mean over its interfaces, is 0.74 eV (17%) under the median of 4 laboratories' measurements. This stack's HSE06 barrier for electrons from the valence edge of Si into amorphous SiO₂, as a mean over its interfaces, is 0.49 eV (12%) under the median of 2 laboratories' measurements. A 4×4 k-mesh moved r²SCAN's formation energies of seven defects by up to 0.03 eV (about 1%) in a stack on Si that is 12 Å wide, and a Si vacancy's by 0.18 eV (about 5%) in one of 11 Å. The search for forms had one round unless the method says two, and it can miss a lower one, above all in a glass. After one round, a harder search put some charge over 0.1 eV lower in r²SCAN in 18 of 70 random defects, by 0.55 eV on average (19% of those formation energies) and up to 1.3. After two, a third round did so in 8 of 50 others, by 0.47 eV on average (23% of those formation energies) and up to 1.0. A state with fewer than two unpaired electrons had our DFT code's light search for lower electronic states, and its standard one lowered none of 180 such states. In 139 defects, VASP's r²SCAN levels on the same structures differed by 0.02 eV on average (0.8% of the first layer's HSE06 gap). In 73 cases drawn at random, a wider search from another seed found a passivated form over 0.1 eV lower in r²SCAN for 21, by up to 3.44 eV (74% of its binding energy). In 69 cases, VASP's r²SCAN binding energy on the same structures differed by 0.03 eV on average (0.5%).", "notes": ["The passivated site is the clean stack's own, which was built round this H.", "In each charge the search preferred forms in which the passivant stays as a cap on that atom. One with other bonds can be lower.", "The lone interstitial: In HSE06's charge +1 it brings the new bonds Si79–H259 and Si81–H259. In HSE06's charge −1 it brings the new bond Si79–H259.", "Bare: At a level outside the gap of Si, one of the two charges would in time give its carrier to those bands. It stays at the defect here, since this thin cell's gap is wider or its own atoms hold it.", "With the passivant: No other charge was run, as no form had an orbital at the defect that could take one in that range. This cell can't show a shallow level.", "The interstitial H that some binding energies count from isn't at the named place in every charge. In HSE06 its charge −1 lies 8.9 Å into the Si."], "conventions": "Edges, levels and orbitals count from each functional's own valence edge of Si, where that layer comes nearest to the bare defect, though a lone interstitial inside that layer counts from the edge at its own place. A built-in field makes that edge vary with depth, which moves any energy that changes the charge. A binding energy is what it takes to remove the passivant, and a reaction energy is negative where passivation gives energy off. An energy at an edge or at mid-gap has the Fermi level there in Si, and each defect in its lowest held charge. Atoms keep their numbers in the clean stack, added ones follow those, and z runs across the layers. Each near atom is at its periodic image nearest the defect, so a bond may cross the cell's edge. An IAO charge is an atom's charge in our DFT code's intrinsic atomic orbitals.", "band_edges_eV": {"HSE06": {"Si": {"valence": 0.0, "conduction": 1.13}, "amorphous SiO₂": {"valence": -3.86, "conduction": 3.61}}, "HISS": {"Si": {"valence": 0.0, "conduction": 1.41}, "amorphous SiO₂": {"valence": -4.38, "conduction": 4.17}}, "TASK": {"Si": {"valence": 0.0, "conduction": 1.0}, "amorphous SiO₂": {"valence": -3.65, "conduction": 4.84}}, "r²SCAN": {"Si": {"valence": 0.0, "conduction": 0.76}, "amorphous SiO₂": {"valence": -3.27, "conduction": 3.1}}, "G₀W₀ from HSE06, in the bulk crystal, on HSE06's scale, with no like correction to the defect's levels": {"known_error": "G₀W₀'s edges aren't shown to be better than the hybrids'. It has no vertex terms or vibrations, its gap of Si is 1.41 eV, or 26% over the 1.12 measured at room temperature, and a start from r²SCAN made seven crystals' gaps 6 to 15% narrower.", "Si": {"valence": -0.55, "conduction": 0.86}}}, "binding_energy_eV": {"against a free H atom": {"with both in charge 0": {"HSE06": 3.48, "HISS": 3.54, "r²SCAN": 3.5}, "at the valence edge": {"HSE06": 3.48, "HISS": 3.54, "r²SCAN": 3.5}, "at mid-gap": {"HSE06": 3.48, "HISS": 3.54, "r²SCAN": 3.5}, "at the conduction edge": {"HSE06": 3.3, "HISS": 3.42, "r²SCAN": 3.43}}, "against interstitial H, as found at one place 7.1 Å into the Si": {"at the valence edge, where HSE06 gives that the charge +1": {"HSE06": 2.08, "r²SCAN": 2.21}, "at mid-gap, where HSE06 gives that the charge +1": {"HSE06": 2.64, "r²SCAN": 2.59}, "at the conduction edge, where HSE06 gives that the charge −1": {"HSE06": 2.36, "r²SCAN": 2.54}}}, "reaction_energy_at_mid-gap_eV": {"exchanging atoms with H₂ molecules": {"HSE06": -1.22, "HISS": -1.28, "r²SCAN": -1.16}}, "effect on the gap of Si": {"bare, it has a deep level in the gap; with the passivant, it is neutral across the gap": ["HSE06", "HISS", "r²SCAN"]}, "lowest_held_charges_as_the_Fermi_level_rises_through_that_gap": {"bare": {"HSE06": ["0", "−1"], "HISS": ["0", "−1"], "TASK": ["0", "−1"], "r²SCAN": ["0", "−1"]}, "passivated": {"HSE06": ["0"], "HISS": ["0"], "r²SCAN": ["0"]}}, "charge_transition_levels_eV": {"bare": {"+1/0": {"HSE06": -0.14, "HISS": -0.06, "TASK": -0.48, "r²SCAN": -0.38}, "0/−1": {"HSE06": 0.95, "HISS": 1.29, "TASK": 0.72, "r²SCAN": 0.69}}, "passivated": "No deep level was found."}, "agreement_of_the_functionals": {"spread_of_the_binding_energy_at_mid-gap": "0.06 eV, or 2% of HSE06's binding energy", "all_give_the_reaction_with_the_elements_one_sign": true, "all_give_one_effect_on_the_gap": true}, "bare_at_mid-gap_in_HSE06": [{"charge": "0", "net_spin_moment_mu_B": 1, "atoms": [{"atom": "Si7", "bonds_angstrom": {"Si17": 2.331, "Si16": 2.35, "Si8": 2.392}, "bond_angles_degrees": [109.7, 110.3, 111.4], "iao_charge": -0.12, "iao_charge_in_the_clean_stack": -0.01}], "largest_move_of_a_host_atom_angstrom": {"within 5 Å": 0.09, "beyond": 0.02}, "hirshfeld_spins": {"Si7": 0.6}, "hyperfine_couplings_MHz": [{"atom": "Si7", "isotope": "Si-29", "isotropic": -285.4, "principal_values": [-432.0, -212.8, -211.3]}, {"atom": "Si28", "isotope": "Si-29", "isotropic": -31.6, "principal_values": [-41.2, -27.4, -26.1]}, {"atom": "Si27", "isotope": "Si-29", "isotropic": -30.4, "principal_values": [-37.9, -27.7, -25.6]}, {"atom": "Si8", "isotope": "Si-29", "isotropic": -6.8, "principal_values": [-12.5, -4.9, -3.1]}], "localised_orbitals": [{"eV": -0.35, "spin": "up", "filling": 1.0, "share_on_the_near_atoms": 0.53, "largest_shares": {"Si7": 0.28, "Si28": 0.04, "Si17": 0.04}}, {"eV": 1.27, "spin": "down", "filling": 0.0, "share_on_the_near_atoms": 0.68, "largest_shares": {"Si7": 0.39}}], "included_correction_for_periodic_images_eV": 0.0}], "passivated_in_HSE06": [{"charge": "0", "net_spin_moment_mu_B": 0, "atoms": [{"atom": "Si7", "bonds_angstrom": {"H136": 1.486, "Si17": 2.349, "Si16": 2.367, "Si8": 2.403}, "bond_angles_degrees": [108.0, 108.3, 109.1, 109.6, 110.8, 110.8], "iao_charge": -0.01, "iao_charge_in_the_clean_stack": -0.01}, {"atom": "H136", "bonds_angstrom": {"Si7": 1.486}, "iao_charge": -0.06, "iao_charge_in_the_clean_stack": -0.06}], "distances_across_the_defect_angstrom": {"Si7–H136": 1.49}, "largest_move_of_a_host_atom_angstrom": {"within 5 Å": 0.0, "beyond": 0.0}, "included_correction_for_periodic_images_eV": 0.0, "near_atoms_angstrom": {"H136": [-0.39, -0.11, -0.62], "Si7": [0.39, 0.11, 0.62], "Si17": [-0.61, 1.79, 1.91], "Si16": [0.48, -1.87, 1.92], "Si8": [2.64, 0.8, 0.1], "O191": [1.04, 0.17, -3.02], "O209": [1.73, -2.11, -1.8], "O235": [2.9, 1.14, -1.47], "O205": [0.86, 2.63, -2.07], "Si160": [1.86, 1.51, -2.65], "O215": [-1.62, -1.61, -2.96], "O135": [3.7, -0.35, 0.48], "O204": [-3.43, -1.2, -0.99], "Si170": [1.64, -1.32, -3.2], "O134": [3.14, 2.04, 0.99], "Si143": [-3.12, -1.11, -2.58], "Si27": [2.31, -1.37, 3.31], "Si28": [1.07, 2.4, 3.42], "O240": [-3.13, 0.41, -3.11]}}], "hydrogen's_vibrations_in_r²SCAN": {"charge": "0", "stretches_with_only_that_bond's_atoms_moving_per_cm": [{"bond": "Si7–H136", "length_angstrom": 1.487, "with_H": {"harmonic": 2197, "anharmonic_fundamental": 2131}, "with_D": {"harmonic": 1581, "anharmonic_fundamental": 1546}}], "harmonic_modes_of_its_H_with_all_other_atoms_held_per_cm": [613, 634, 2162], "their_zero_point_energy_eV": {"H": 0.211, "D": 0.149}}, "run_times": ["r²SCAN relaxation in our DFT code, 33 runs (257 to 259 atoms): 63 to 439 s each on 16 vCPUs (AMD EPYC, Intel Xeon).", "search of the defect's forms with the learned potential PET-MAD, 4 runs (257 to 259 atoms): 237 to 471 s each on 16 vCPUs (AMD EPYC).", "r²SCAN single point with a search for lower states in our DFT code, 8 runs (257 to 259 atoms): 102 to 223 s each on 16 vCPUs (AMD EPYC).", "r²SCAN rough single points on the proposed forms in our DFT code, 7 runs (257 to 259 atoms): 17 to 117 s each on 16 vCPUs (AMD EPYC).", "HSE06 relaxation in our DFT code, 2 runs (258 atoms): 20 s each on one H100.", "HSE06 single point with a search for lower states in our DFT code, 7 runs (257 to 259 atoms): 31 to 40 s each on one H200.", "HSE06 relaxation in our DFT code, 3 runs (257 atoms): 246 to 451 s each on 16 vCPUs (AMD EPYC).", "HSE06 single point with a search for lower states in our DFT code (257 atoms): 34 s on one H100.", "HISS single point with a search for lower states in our DFT code, 4 runs (257 to 258 atoms): 50 to 60 s each on one H200.", "HISS single point with a search for lower states in our DFT code (257 atoms): 69 s on one H100.", "TASK single point with a search for lower states in our DFT code, 4 runs (257 to 258 atoms): 103 to 197 s each on 16 vCPUs (AMD EPYC).", "relaxations with a learned potential, and not DFT, 7 runs (258 to 259 atoms): 4 to 9 s each on one shared H100.", "r²SCAN displacements of hydrogen in our DFT code (258 atoms): 504 s on 16 vCPUs (Intel Xeon).", "r²SCAN relaxation in our DFT code, 2 runs (259 atoms): 13 to 16 s each on one H200.", "HSE06 relaxation in our DFT code, 4 runs (259 atoms): 19 to 38 s each on one H200."]}